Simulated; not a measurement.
{"formula": "LaNiRhSnP", "space_group": "P4/nmm", "property": "orbital make-up of the electronic states", "method": {"name": "r²SCAN, with Löwdin's projections of the states", "program": "our DFT code", "known_error": "In our tests on 61 crystals, our DFT code and VASP agreed within 0.05 eV on a centre and 1 point on a share nine times in ten, but another choice of orbitals often changes a share by 10 to 60% of itself, and typically moves a centre by 0.1 eV, or by 0.3 for an early metal's d and 0.7 for a metal's p."}, "notes": ["Our DFT code projects the states on free atoms' orbitals, made orthogonal by Löwdin's method, and our own script averages over energy, so counts and shares are approximate.", "A shell's centre is the mean energy of the middle 80% of its filled states, over all its element's atoms, and its marks are the means around their 10% and 90% points. Its count includes its share of the bonds, so a formally empty shell has one too.", "Energies are from the Fermi level, and states are counted down to −12 eV, or −17 for La 5d, Sn 5s, Sn 5p and P 3p. A shell may have gaps between its marks, so its centre is a mean and needn't be a level. Weight in a distant band can pull a mark far out, and the centre too.", "Densities of states are of both spins, and are converged to about 5%, except beside narrow peaks and in dips. Those at the Fermi level are averaged over about 0.1 eV, so beside a steep edge they take in its tail.", "The rest of the states lies in shells that aren't named, such as most elements' outer s, or in no orbital, as between the atoms. Most metals' empty p shells aren't projected on, so their neighbours' counts and shares take in part of that weight.", "The d shell of La is wide enough to take in part of the neighbours' states, so its weight in the filled states and at the Fermi level can be too high.", "The f shell of La is empty in the free atom, so its count is mixed in from other states, and its weight in the filled states and at the Fermi level depends much on the projection.", "These states are calculated without spin–orbit coupling, which would split Sn 5p."], "structure": {"origin_choice": 2, "cell": {"a": 4.158, "c": 10.436}, "sites": [["La", "2c", 0.25, 0.25, 0.2339], ["Ni", "2c", 0.25, 0.25, 0.6574], ["Rh", "2a", 0.75, 0.25, 0], ["Sn", "2b", 0.75, 0.25, 0.5], ["P", "2c", 0.25, 0.25, 0.8692]], "relaxed_in": "r²SCAN", "starting_structure": "a calculated one from the Open Quantum Materials Database"}, "values": {"filled_shells": {"La 5d": {"electrons_per_atom": 2.3, "centre_eV": -2.87, "lower_mark_eV": null, "upper_mark_eV": -0.4}, "La 4f": {"electrons_per_atom": 0.2, "centre_eV": -2.1, "lower_mark_eV": -5.4, "upper_mark_eV": -0.3}, "Ni 3d": {"electrons_per_atom": 8.9, "centre_eV": -2.04, "lower_mark_eV": -3.4, "upper_mark_eV": -1.1}, "Rh 4d": {"electrons_per_atom": 8.3, "centre_eV": -3.11, "lower_mark_eV": -5.4, "upper_mark_eV": -1.3}, "Sn 5s": {"electrons_per_atom": 1.3, "centre_eV": -8.11, "lower_mark_eV": -10.9, "upper_mark_eV": -3.4}, "Sn 5p": {"electrons_per_atom": 2.9, "centre_eV": -3.73, "lower_mark_eV": null, "upper_mark_eV": -0.9}, "P 3p": {"electrons_per_atom": 3.6, "centre_eV": -4.5, "lower_mark_eV": -5.9, "upper_mark_eV": -1.2}}, "states_at_the_fermi_level_per_eV_per_atom": 0.58, "mean_states_per_eV_per_atom_in_ranges_from_the_fermi_level": {"−1.5 to 0 eV": 0.65, "−0.3 to 0 eV": 0.52, "0 to 0.3 eV": 0.5, "0 to 1.5 eV": 0.4}, "shares_at_the_fermi_level_percent": {"Rh 4d": 34, "La 5d": 20, "Ni 3d": 15, "P 3p": 14, "Sn 5p": 7, "La 4f": 3, "Sn 5s": 2, "the rest": 5}, "states_at_the_fermi_level_per_eV_per_atom_of_its_element": {"La 5d": 0.58, "La 4f": 0.088, "Ni 3d": 0.43, "Rh 4d": 0.98, "Sn 5s": 0.053, "Sn 5p": 0.21, "P 3p": 0.41}}, "ground_state": {"method": "r²SCAN", "program": "our DFT code", "energy_above_hull_meV_per_atom": 26, "magnetic_order": "none"}, "notes_on_the_results": {"notes": ["Part of La 5d lies far down, among the s bands, which pull its lower mark down to −8.3 eV, so that isn't given as a value.", "Part of Sn 5p lies far down, among the s bands, which pull its lower mark down to −8.5 eV, so that isn't given as a value.", "Within 1.5 eV of the Fermi level the density of states, per eV and atom and averaged over about 0.1 eV, is highest (0.98) at −1.25 eV. Within 1.5 eV of the Fermi level it is lowest (0.085) at +1.45 eV."]}, "run_times": {"this_property": ["Our DFT code, r²SCAN single point with density of states (10 atoms, 324 k-points, 1,792-point k-mesh for the density of states): 14 s on 16 vCPUs (AMD EPYC)."]}}